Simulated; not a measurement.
{"property": "core-level binding energies and their shifts (XPS)", "surface": "bare Cu(111)", "species": "What this step leaves on the surface.", "step": "Ligand's decomposition on a metal, on bare Cu(111): first NH₂ is adsorbed alone; and in this step it breaks at its N–H bond", "equation": "NH₂* → NH* + H*", "notation": "A star marks what is bound to the surface.", "molecules": ["NH₃, ammonia"], "structure_from": "r²SCAN+rVV10 in our DFT code relaxed it, after a search with a learned potential. Nothing here shows that the step occurs, and the product may have lower forms.", "series": ["Core levels after a step on several surfaces: first NH₂ is adsorbed alone; and in this step it breaks at its N–H bond, changing the surface"], "slab": "The slab was cut from the bulk crystal, with 4 atomic layers. The lowest 2 are held at the bulk's places. Here its cell has 64 Cu, N and 2 H in all, on 0.88 nm², which makes 1.14 of the added species per nm².", "definition": "A binding energy is the energy that takes one electron out of that atom's core shell, with the other electrons relaxed and the nuclei held, as in the main line of an X-ray photoelectron spectrum (XPS). It counts from the Fermi level. For a shift from a gas, the clean face's work function is added. A shift is this line less the other, so that a positive one is a higher binding energy. Its initial-state part is the change in the depth of the shell's Kohn–Sham level without a hole, and its final-state part is the rest, which is negative where the hole is better screened. Satellites, multiplets and vibrations are left out.", "method": "Plane-wave PAW DFT in VASP 6.6.1, in r²SCAN, RPBE and PBEsol, all on that one structure, with a cutoff of 450 eV, real-space projectors, Gaussian smearing of 0.15 eV, a shifted 4×4 mesh, and the Coulomb kernel cut off across the vacuum. The PAW files are Cu, N_GW and H. Each energy is the difference of two self-consistent total energies, with and without the hole (ΔSCF). The hole is spherical and has no spin, and the rest of the core is frozen. The runs have no spin. The electron goes to the Fermi level. Our own classical correction, for a charge and its mirror image with the calculated dipole, takes out the repulsion of the hole's periodic images. Charges are Bader's, from critic2, and count the hole's own. They're only a rough guide to a shift, since a hole makes its atom's basin swell, and the border between two atoms of one element moves easily. So a species' gain of Bader electrons overstates what the hole draws from the slab, most of all where its atom is bonded to the surface. A bond here is a distance within about 0.4 Å of the sum of two covalent radii.", "scale": "The calculation gives only differences, so each functional is made to match one measured line of each element, which no shift depends on: N 1s at 405.52 eV in NH3 gas (as given by Jana and Herbert, 2023); Cu 2p3/2 at 932.7 eV from the Fermi level in copper (as given by the X-Ray Data Booklet).", "known_errors": "Our lab check was on faces of metals, clean and with atoms or small molecules. r²SCAN missed 19 measured shifts of the substrate's own top atoms by 0.07 eV on average, or 20% of their mean size (RPBE by 0.06 eV and PBEsol by 0.06 eV), and by 0.1 at most, and had the right sign in 15 of the 15 of 0.2 eV or more. It missed 34 binding energies by 0.20 eV on average, or 0.05% (RPBE by 0.26 eV and PBEsol by 0.27 eV), and by 0.7 at most. In a change of those from one species or surface to another it missed by 0.29 eV, or 23% of the changes' mean size. That met our own marks. On the molecules by which we chose the PAW files, r²SCAN's shifts differed on average from those of all-electron PySCF, whose whole core relaxes, by 0.04 eV for N (1%; 8 molecules; 0.02 eV in the final-state part alone) and 0.09 eV for Cu (16%; 3 molecules; 0.10 eV in the final-state part alone). In tests on Al, Cu or Ru, a line moved by 0.02 eV on average and 0.07 at most with the holes twice as far apart, at the same coverage (6 holes, in PBEsol); by 0.01 eV on average and 0.02 at most with a finer k-mesh (6 holes, in PBEsol); by 0.04 eV on average and 0.14 at most with a cutoff of 600 eV and exact projectors (6 holes, in r²SCAN). At the top of a tall species the holes' distance moved one by 0.11 eV. No thicker slab of a metal was tested. No shift of a surface species from a free molecule was checked against measurements, and such a one also has the error of the face's vacuum level. The lines are for this coverage, and include the field of the species in the other cells. In three PBEsol tests outside metals, a quarter of the coverage moved a line by 0.14 to 0.37 eV, or 14 to 27% of the species' change to the vacuum level. A line also depends on its structure: bonds 0.02 Å shorter moved one molecule's Hf 4f by 0.22 eV.", "substrate": {"about": "Its own lines are of a hole in a supercell of 64 atoms of the bulk crystal, at the slab's calculated lattice. The scales' crystals have lattices of their own, so even a pure metal's line can differ a little from the one that sets its scale.", "binding_energy_eV": {"Cu 2p3/2": {"r²SCAN": 932.8, "RPBE": 932.81, "PBEsol": 932.81}}, "clean_face's_work_function_eV": {"r²SCAN": 4.85, "RPBE": 4.61, "PBEsol": 4.92}, "work_function_with_the_species_in_r²SCAN_eV": 4.63}, "lines": [{"line": "N 1s", "atom": "N1", "which_is": "N in NH, bonded to H, and to 3 Cu of the surface", "atoms_like_it_with_itself": 1, "bond_lengths_ang": {"H": [1.01], "surface Cu": [1.87, 1.87, 1.9]}, "height_over_the_clean_face's_outermost_heavy_atom_ang": 1.2, "binding_energy_eV": {"r²SCAN": 396.31, "RPBE": 396.45, "PBEsol": 396.63}, "shifts": [{"from": "free NH3's N bonded to 3 H", "eV": {"r²SCAN": -4.36, "RPBE": -4.46, "PBEsol": -3.97}, "initial-state_part_in_r²SCAN_eV": 1.21, "final-state_part_in_r²SCAN_eV": -5.57}], "in_r²SCAN": {"bader_charge_without_and_with_the_hole_e": [-1.21, -1.23], "species'_gain_of_bader_electrons_with_the_hole": 0.83, "correction_for_the_hole's_images_already_included_eV": -0.01}}, {"line": "Cu 2p3/2", "atom": "Cu2", "which_is": "surface Cu bonded to H and 9 Cu, and to N of the species", "atoms_like_it_with_itself": 1, "bond_lengths_ang": {"H": [1.74], "Cu": "2.47 to 2.67", "species N": [1.9]}, "height_over_the_clean_face's_outermost_heavy_atom_ang": 0.2, "binding_energy_eV": {"r²SCAN": 932.63, "RPBE": 932.67, "PBEsol": 932.7}, "shifts": [{"from": "the substrate's own line", "eV": {"r²SCAN": -0.17, "RPBE": -0.14, "PBEsol": -0.11}, "initial-state_part_in_r²SCAN_eV": 0.1, "final-state_part_in_r²SCAN_eV": -0.27}], "in_r²SCAN": {"bader_charge_without_and_with_the_hole_e": [0.31, 0.79], "correction_for_the_hole's_images_already_included_eV": 0.0}}, {"line": "Cu 2p3/2", "atom": "Cu3", "which_is": "surface Cu bonded to H and 9 Cu", "atoms_like_it_with_itself": 2, "bond_lengths_ang": {"H": [1.72], "Cu": "2.47 to 2.55"}, "height_over_the_clean_face's_outermost_heavy_atom_ang": 0.0, "binding_energy_eV": {"r²SCAN": 932.7, "RPBE": 932.72, "PBEsol": 932.73}, "shifts": [{"from": "the substrate's own line", "eV": {"r²SCAN": -0.1, "RPBE": -0.09, "PBEsol": -0.08}, "initial-state_part_in_r²SCAN_eV": -0.12, "final-state_part_in_r²SCAN_eV": 0.02}], "in_r²SCAN": {"bader_charge_without_and_with_the_hole_e": [0.07, 0.55], "correction_for_the_hole's_images_already_included_eV": 0.0}}, {"line": "Cu 2p3/2", "atom": "Cu4", "which_is": "surface Cu bonded to 9 Cu, and to N of the species", "atoms_like_it_with_itself": 2, "bond_lengths_ang": {"Cu": "2.46 to 2.69", "species N": [1.87]}, "height_over_the_clean_face's_outermost_heavy_atom_ang": 0.1, "binding_energy_eV": {"r²SCAN": 932.55, "RPBE": 932.59, "PBEsol": 932.6}, "shifts": [{"from": "the substrate's own line", "eV": {"r²SCAN": -0.25, "RPBE": -0.22, "PBEsol": -0.21}, "initial-state_part_in_r²SCAN_eV": 0.04, "final-state_part_in_r²SCAN_eV": -0.29}], "in_r²SCAN": {"bader_charge_without_and_with_the_hole_e": [0.21, 0.69], "correction_for_the_hole's_images_already_included_eV": 0.0}}], "agreement_of_the_functionals": {"shifts_whose_sign_they_agree_on": 3, "shifts_whose_sign_they_disagree_on": 0, "other_shifts_within_0.1_eV_of_zero_in_one_or_more": 1, "their_mean_span": "0.15 eV, or 13% of the shifts' mean size"}, "clean_face's_top_atoms'_binding_energies_in_r²SCAN_eV": ["Cu bonded to 9 Cu, 0.0 Å deep: 932.48", "Cu bonded to 12 Cu, 2.0 Å deep: 932.77"], "structure": {"about": "In Å, with z along the outward normal. The atoms with lines are numbered, and the rest of the species and the slab's nearest atoms follow.", "cell_ang": [[10.07, 0.0, 0.0], [-5.035, 8.721, 0.0], [0.0, 0.0, 19.0]], "atoms": ["N1 0.00 0.00 0.00", "Cu2 -1.40 0.81 -1.01", "Cu3 -3.87 0.78 -1.15", "Cu4 -0.08 -1.51 -1.11", "H 0.01 0.00 1.01", "H -2.71 1.56 -0.16", "Cu 1.27 0.82 -1.11", "Cu -1.34 -3.62 -1.20", "Cu 1.19 -3.62 -1.21", "Cu -2.61 2.96 -1.15", "Cu -6.34 0.78 -1.21", "Cu -0.08 -2.85 -3.21", "Cu -3.85 -0.67 -3.21", "Cu -5.10 1.50 -3.23", "Cu -5.12 -1.41 -1.19", "Cu -5.13 2.96 -1.19", "Cu -2.57 1.48 -3.22", "Cu -2.62 -1.44 -1.20", "Cu 2.46 -1.42 -1.19", "Cu -1.33 -0.67 -3.20", "Cu -0.06 2.99 -1.20", "Cu 1.18 -0.68 -3.22", "Cu -0.08 1.48 -3.20", "Cu -2.59 -2.86 -3.23", "Cu 1.19 -5.06 -3.23", "Cu 2.44 -2.86 -3.23", "Cu 3.70 -0.68 -3.23"]}, "run_times": ["the ground state of a slab in VASP, in PBEsol and then RPBE and then r²SCAN (67 atoms): 1,666 s on 16 vCPUs (AMD EPYC).", "a core hole of a slab in VASP, in PBEsol and then RPBE and then r²SCAN, 4 runs (67 atoms): 1,154 to 2,580 s each on 16 vCPUs (AMD EPYC, Intel Xeon)."]}